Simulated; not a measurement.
{"formula": "C12H20CuN12Na2O18", "space_group": "P-1", "property": "magnetic ground state among collinear orders", "method": {"name": "r²SCAN+rVV10", "program": "dft", "known_error": "On insulators without a U in our tests, it told rightly whether a magnet has a net moment or is an antiferromagnet in 124 of 135, missed measured ordered moments by 0.4 μB on average, and gave an order to 9 of 22 that really have none. Its competing phases and elements may have used one too. Put on one zero, their energies agreed within 0.13 meV per atom in nine of ten, but about one magnetic run in fifty ended in another state."}, "notes": ["The moments are spins alone, and a site's is that within a sphere whose radius is about 0.4 of its atom's shortest bond.", "A label such as O6 counts that element's sites, in the structure's order.", "r²SCAN binds monovalent Cu in oxides too weakly against divalent Cu and the metal, by about 0.1 eV for each Cu atom in our test against measurement. So it makes Cu₂O unstable against CuO and Cu, though the real one is stable.", "Without a U, the gap in r²SCAN+rVV10 of a compound with moments on an open d shell can be several times too narrow."], "caution": "Some of these results are doubtful; see the notes after them.", "values": {"magnetic_order": "ferromagnetic", "kind_of_order_is_decided_in_this_method": false, "net_moment_μB_per_formula_unit": 1.0, "magnetisation_T": 0.02, "site_moments_μB": {"Cu": 0.68, "O6": 0.04, "N1": 0.05}}, "structure": {"cell": {"a": 6.538, "b": 10.339, "c": 10.349, "alpha": 61.78, "beta": 82.72, "gamma": 72.6}, "sites": [["Na", "2i", 0.2397, 0.4728, 0.5968], ["Cu", "1a", 0, 0, 0], ["C", "2i", 0.0526, 0.6703, 0.8022], ["C", "2i", 0.1034, 0.0859, 0.1984], ["C", "2i", 0.1012, 0.7091, 0.008], ["C", "2i", 0.3233, 0.9347, 0.6084], ["C", "2i", 0.4711, 0.2685, 0.1898], ["C", "2i", 0.4835, 0.6945, 0.6031], ["O", "2i", 0.004, 0.328, 0.6053], ["O", "2i", 0.0861, 0.5884, 0.7425], ["O", "2i", 0.1823, 0.6575, 0.1307], ["O", "2i", 0.2106, 0.9508, 0.2628], ["O", "2i", 0.2091, 0.0687, 0.5432], ["O", "2i", 0.2801, 0.0076, 0.9141], ["O", "2i", 0.3952, 0.3273, 0.0634], ["O", "2i", 0.4257, 0.2563, 0.8192], ["O", "2i", 0.4876, 0.3873, 0.4569], ["N", "2i", 0.0163, 0.1445, 0.064], ["N", "2i", 0.0647, 0.18, 0.2635], ["N", "2i", 0.1313, 0.6189, 0.9396], ["N", "2i", 0.3601, 0.8418, 0.5417], ["N", "2i", 0.4093, 0.8773, 0.7425], ["N", "2i", 0.4313, 0.3565, 0.2621], ["H", "2i", 0.0629, 0.6958, 0.2998], ["H", "2i", 0.0643, 0.2313, 0.6024], ["H", "2i", 0.1225, 0.1363, 0.3695], ["H", "2i", 0.2292, 0.5076, 0.9895], ["H", "2i", 0.3242, 0.1017, 0.8827], ["H", "2i", 0.2975, 0.8846, 0.4375], ["H", "2i", 0.3328, 0.9653, 0.8414], ["H", "2i", 0.3385, 0.4687, 0.2117], ["H", "2i", 0.4394, 0.2715, 0.9036], ["H", "2i", 0.4303, 0.7952, 0.1968]], "relaxed_in": "r²SCAN+rVV10", "starting_structure": "a measured one from the Crystallography Open Database"}, "ground_state": {"method": "r²SCAN+rVV10", "program": "dft", "energy_above_hull_meV_per_atom": 18}, "notes_on_the_results": {"notes": ["The lowest orders that were compared lie within 1 meV per magnetic atom of each other, so in this method the crystal would order only below about 10 K, if at all, unless other pairs of spins couple more strongly.", "Its volume ends 6% smaller than in the measured structure from which it began. The calculation leaves out thermal and zero-point expansion.", "The magnetic order is undecided, since the lowest states are too close to rank with confidence. One of them has opposed spins and no net moment, and the values are for another.", "This is the lowest state found from nine collinear starts. With the full k-points, and relaxed only where that promised a gain, the best other state, in which the share of Cu–Cu pairs that are opposed is all at 6.54 Å and none at 10.34 Å, lies within 0.1 meV per Cu of it."]}}